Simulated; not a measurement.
{"formula": "Co2FeGeO6", "space_group": "R3", "property": "dielectric response", "method": {"name": "r²SCAN+U (U = 2.3 eV on Co and 2.5 eV on Fe) finite displacements for the vibrations and the Born charges, by forces and Berry phases, and HSE06 perturbation theory for the electronic permittivity, at 0 K, in its magnetic order", "program": "dft", "known_error": "In our tests of this method on magnetic insulators in which HSE06 gave a value, most of them with a U, the electronic permittivity was typically 5% from the measured one (12 crystals, whose mean errors reached 10%), and the static one typically 7% (15, many measured at room temperature, whose mean errors reached 21%)."}, "notes": ["Perturbation theory here doesn't take r²SCAN with spin, so the electronic permittivity is HSE06's, on the same structure.", "The indices and the reflectance, at normal incidence, hold well below the gap and above the vibrations, and the polarisability is by Clausius and Mossotti's relation. A single permittivity is a mean over directions, and the single index and the reflectance follow from the mean electronic permittivity. The principal indices are listed lowest first, and the birefringence is their spread.", "Tensors have x along a and y in the plane of a and b, and a Born tensor is that of the atom at its site's listed position, with a row for each direction of the field. An element's sites are numbered in the structure's order.", "The listed frequencies are harmonic, at Γ and transverse, with each degenerate set given once. Stability away from Γ wasn't calculated.", "The static permittivity is for a cell that keeps its shape, so it leaves out any part from a piezoelectric strain.", "The remaining notes are on the crystal's structure and ground state.", "In our tests on oxides, the gap in r²SCAN with a U missed measured ones by 0.5 eV on average, and was about as often too wide as too narrow.", "r²SCAN+U can choose the wrong magnetic order, or give one to a crystal that really has none."], "structure": {"cell": {"a": 4.945, "c": 13.596}, "sites": [["Co", "3a", 0, 0, 0], ["Co", "3a", 0, 0, 0.4787], ["Fe", "3a", 0, 0, 0.2016], ["Ge", "3a", 0, 0, 0.6863], ["O", "9b", 0.0085, 0.6972, 0.5975], ["O", "9b", 0.0465, 0.3499, 0.7534]], "relaxed_in": "r²SCAN+U (U = 2.3 eV on Co and 2.5 eV on Fe)", "starting_structure": "a calculated one from the Alexandria database"}, "values": {"static_permittivity": 13.2, "electronic_permittivity": 5.27, "ionic_permittivity": 7.88, "refractive_index": 2.3, "principal_refractive_indices": [2.254, 2.316, 2.316], "birefringence": 0.062, "reflectance_below_the_gap": 0.155, "electronic_polarisability_Å3_per_formula_unit": 13.5, "static_permittivity_tensor": [[12.5, 0, 0], [0, 12.5, 0], [0, 0, 14.5]], "electronic_permittivity_tensor": [[5.36, 0, 0], [0, 5.36, 0], [0, 0, 5.08]], "born_charges_e": [{"site": "Co1", "mean": 2.26, "tensor": [[2.38, -0.07, 0], [0.07, 2.38, 0], [0, 0, 2.01]]}, {"site": "Co2", "mean": 2.14, "tensor": [[2.04, -0.15, 0], [0.15, 2.04, 0], [0, 0, 2.33]]}, {"site": "Fe", "mean": 3.86, "tensor": [[3.74, 0.06, 0], [-0.06, 3.74, 0], [0, 0, 4.08]]}, {"site": "Ge", "mean": 4.33, "tensor": [[4.66, 0.53, 0], [-0.53, 4.66, 0], [0, 0, 3.67]]}, {"site": "O1", "mean": -2.12, "tensor": [[-2.12, -0.13, -0.56], [0.06, -2.25, -0.41], [-0.65, -0.58, -1.99]]}, {"site": "O2", "mean": -2.07, "tensor": [[-1.76, -0.27, 0.33], [-0.22, -2.42, -0.13], [0.4, -0.29, -2.04]]}], "infrared_active_frequencies_cm-1": [178, 231, 250, 250, 287, 309, 352, 402, 419, 451, 473, 530, 551, 563, 576, 610, 664, 712], "permittivity_that_each_adds": [0.22, 0.32, 1.57, 0.72, 0.48, 0.45, 0.82, 0.38, 0.03, 0.0, 0.06, 1.75, 0.73, 0.1, 0.22, 0.0, 0.04, 0.0], "other_optical_frequencies_cm-1": [], "highest_polar_longitudinal_frequency_cm-1": 715}, "ground_state": {"method": "r²SCAN+U", "program": "dft", "energy_above_hull_meV_per_atom": 41, "magnetic_order": "antiferromagnetic"}, "notes_on_the_results": {"notes": ["Of the 7.88 that the ions add to the mean permittivity, 1.75 comes from the vibration at 530 cm⁻¹ (kinetic energy 76% O and 20% Co), 1.57 from that at 250 cm⁻¹ (30% Fe, 26% Co, 23% Ge and 20% O) and 0.82 from that at 352 cm⁻¹ (47% O, 31% Ge and 18% Co). The lowest vibration that adds 0.1 or more is at 178 cm⁻¹ (69% Co and 23% Fe), and adds 0.22. The polar vibrations' mean frequency, weighted by what each adds and taken over inverse squares, is 316 cm⁻¹.", "The lowest optical vibration's kinetic energy is 69% Co and 23% Fe, and the highest one's 100% O.", "For comparison, the crystal was relaxed again and calculated wholly in PBEsol, with a U of 3.32 eV on Co and 3.5 eV on Fe. Its volume there is 0.6% smaller. Its gap on the k-mesh is then 1.54 eV. That gives a mean electronic permittivity of 7.08 and a static one of 15.5, with the lowest vibration at 172 cm⁻¹. That relaxation, and any run in PBEsol with phonons or Berry phases, count in this record's times, but not in its values."]}, "run_times": {"this_property": ["r²SCAN+U finite-difference Γ-point phonons with their ground state (20 atoms, 98 k-points, spin-polarised): 13 min on 16 vCPUs (Intel Xeon).", "r²SCAN+U single point with Berry-phase polarisation, 21 runs (20 atoms, 6×6×6 k-mesh, spin-polarised): 36 s to 4.0 min each on 16 vCPUs, summing to 38 min.", "HSE06 single point (20 atoms, 32 k-points, spin-polarised): 3.0 min on 16 vCPUs (Intel Xeon).", "HSE06 DFPT permittivity and Born charges with their ground state (20 atoms, 32 k-points, further k-points of its own for the field's response, spin-polarised): 3.7 min on 32 vCPUs (AMD EPYC).", "PBEsol+U single point, 4 runs (20 atoms, spin-polarised): from 8 s (32 k-points, light settings) to 18 s (50 k-points) on 4 vCPUs (AMD EPYC), summing to 49 s.", "PBEsol+U single point (20 atoms, 242 k-points, spin-polarised): 14 s on 16 vCPUs (AMD EPYC).", "PBEsol+U search for the lowest filling of the orbitals, 2 runs (20 atoms, 16 k-points, spin-polarised, light settings): 6 to 50 s each on 4 vCPUs (AMD EPYC).", "PBEsol+U relaxation (20 atoms, 50 k-points, spin-polarised, 6 steps): 12 s on 16 vCPUs (AMD EPYC).", "PBEsol+U single point with band energies, 2 runs (20 atoms, 242 k-points, spin-polarised): 15 s (bands at 17 k-points) and 25 s (bands at 69 k-points) on 16 vCPUs (AMD EPYC).", "PBEsol+U DFPT Γ-point phonons, permittivity and Born charges with their ground state (20 atoms, 98 k-points, further k-points of its own for the field's response, spin-polarised): 1.9 min on 16 vCPUs (Intel Xeon).", "Together these used 17 vCPU-hours."]}}